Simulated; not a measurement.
{"series": "On surfaces of Al₂O₃ that end in a halide, HCl hands one Cl to a metal atom, and leaves with one of the surface's halogen atoms", "what_changes": "the face or the site", "about": "These values are gathered from the members' own records, and the series may have further members that aren't given here. A pair of members is compared in the methods that have both. The methods disagree on it if two put it in opposite orders, each by more than any stated margin, and it's otherwise too close to tell if one is within that margin. Signs are counted likewise. A percentage is null where the mean size is within the margin. Agreement between methods doesn't show that they're right.", "quantities": [{"quantity": "the barrier from the lowest earlier minimum on the surface to the saddle, in eV", "methods_and_checks": ["A model of a step in thermal atomic layer etching. Materials and reagents are varied systematically, so this pair needn't be a known or workable etch. A star marks what is bound to the surface. Each gas is the one written molecule, though some would condense or form dimers, as those of Al and Ga do strongly. Plane-wave PAW DFT on slabs in the DFT code, with no zero-point terms. A learned potential proposed the structures, r²SCAN+rVV10 converged them, and any other method is a single point on those. This sort missed our check against the temperatures at which chlorosilanes begin to exchange Cl for F on fluoride powders, which tests only an order. Over 14 cases, the path's highest point over the free reagent in r²SCAN+rVV10 put 16 of 22 like pairs (73%) in the measured order, where the mark was 75% and chance gives 50%. No other reagent or sort of surface was tested. Si(CH₃)₄, which doesn't react, lay above SiCl₄ on 5 of the 5 fluorides that have both values, where the mark was 5 of 6. No single step's measured barrier was found. RPBE has no dispersion term, so can put a state that dispersion binds, as it does a large adsorbed molecule, far too high. The methods' agreement is therefore also counted without it. A search with twice the effort and another seed led DFT to a highest saddle or a product over 0.1 eV lower in 8 of 28 repeated cases (by up to 1.19 eV), and to another sort of outcome in 3. On bare oxides alone, it found a lower one in 4 of 7. "], "members": [{"member": "amorphous Al₂O₃ with 7.2 F per nm²", "note": "F* + HCl → Cl* + HF. H goes to a terminal F of the same Al atom. In r²SCAN+rVV10 this path's own products lie 0.1 eV above the saddle. It's on the prepared surface, which can rebuild to a lower form. Its own record lists a doubt. It counts from the gas bound at another site.", "r²SCAN+rVV10": 0.72, "HSE06-D3(BJ)": 0.73, "rev-vdW-DF2": 0.71, "RPBE": 0.64, "ωB97M-V": 0.87}, {"member": "fluorinated α-Al₂O₃(0001), with 10.2 F per nm²", "note": "F* + HCl → Cl* + HF. H goes to a terminal F of the same Al atom. It's on the prepared surface, which can rebuild to a lower form. The path rises with no saddle."}, {"member": "fluorinated α-Al₂O₃(0001), with 15.3 F per nm²", "note": "F* + HCl → Cl* + HF. H goes to a bridging F of the same Al atom. A learned potential found a lower route with no saddle. Its own record lists a doubt.", "r²SCAN+rVV10": 3.32, "HSE06-D3(BJ)": 3.28, "rev-vdW-DF2": 3.32, "RPBE": 3.71, "ωB97M-V": 3.36}], "agreement": {"margin": 0.03, "all methods but RPBE": {"on_each_member's_sign": {"agree": 2, "disagree": 0}, "on_each_pair's_order": {"agree": 1, "disagree": 0}}, "all methods": {"on_each_member's_sign": {"agree": 2, "disagree": 0}, "on_each_pair's_order": {"agree": 1, "disagree": 0}}, "HSE06-D3(BJ) against r²SCAN+rVV10": {"on_each_member's_sign": {"agree": 2, "disagree": 0}, "on_each_pair's_order": {"agree": 1, "disagree": 0}, "mean_difference": -0.015, "mean_absolute_difference_as_percent_of_the_mean_size": 1.2, "mean_absolute_difference_in_changes_between_members_as_percent_of_their_mean_size": 1.9}, "rev-vdW-DF2 against r²SCAN+rVV10": {"on_each_member's_sign": {"agree": 2, "disagree": 0}, "on_each_pair's_order": {"agree": 1, "disagree": 0}, "mean_difference": -0.005, "mean_absolute_difference_as_percent_of_the_mean_size": 0.2, "mean_absolute_difference_in_changes_between_members_as_percent_of_their_mean_size": 0.4}, "ωB97M-V against r²SCAN+rVV10": {"on_each_member's_sign": {"agree": 2, "disagree": 0}, "on_each_pair's_order": {"agree": 1, "disagree": 0}, "mean_difference": 0.095, "mean_absolute_difference_as_percent_of_the_mean_size": 4.7, "mean_absolute_difference_in_changes_between_members_as_percent_of_their_mean_size": 4.2}, "RPBE against r²SCAN+rVV10": {"on_each_member's_sign": {"agree": 2, "disagree": 0}, "on_each_pair's_order": {"agree": 1, "disagree": 0}, "mean_difference": 0.155, "mean_absolute_difference_as_percent_of_the_mean_size": 11.6, "mean_absolute_difference_in_changes_between_members_as_percent_of_their_mean_size": 18.1}}}, {"quantity": "the largest rise on the whole way from the reactants to the products, any desorption included, in eV", "methods_and_checks": ["A model of a step in thermal atomic layer etching. Materials and reagents are varied systematically, so this pair needn't be a known or workable etch. A star marks what is bound to the surface. Each gas is the one written molecule, though some would condense or form dimers, as those of Al and Ga do strongly. Plane-wave PAW DFT on slabs in the DFT code, with no zero-point terms. A learned potential proposed the structures, r²SCAN+rVV10 converged them, and any other method is a single point on those. This sort missed our check against the temperatures at which chlorosilanes begin to exchange Cl for F on fluoride powders, which tests only an order. Over 14 cases, the path's highest point over the free reagent in r²SCAN+rVV10 put 16 of 22 like pairs (73%) in the measured order, where the mark was 75% and chance gives 50%. No other reagent or sort of surface was tested. Si(CH₃)₄, which doesn't react, lay above SiCl₄ on 5 of the 5 fluorides that have both values, where the mark was 5 of 6. No single step's measured barrier was found. RPBE has no dispersion term, so can put a state that dispersion binds, as it does a large adsorbed molecule, far too high. The methods' agreement is therefore also counted without it. A search with twice the effort and another seed led DFT to a highest saddle or a product over 0.1 eV lower in 8 of 28 repeated cases (by up to 1.19 eV), and to another sort of outcome in 3. On bare oxides alone, it found a lower one in 4 of 7. "], "members": [{"member": "amorphous Al₂O₃ with 7.2 F per nm²", "note": "F* + HCl → Cl* + HF. H goes to a terminal F of the same Al atom. In r²SCAN+rVV10 this path's own products lie 0.1 eV above the saddle. It's on the prepared surface, which can rebuild to a lower form. Its own record lists a doubt. It counts from the gas bound at another site.", "r²SCAN+rVV10": 0.84, "HSE06-D3(BJ)": 0.73, "rev-vdW-DF2": 0.78, "RPBE": 0.64, "ωB97M-V": 0.87}, {"member": "fluorinated α-Al₂O₃(0001), with 10.2 F per nm²", "note": "F* + HCl → Cl* + HF. H goes to a terminal F of the same Al atom. It's on the prepared surface, which can rebuild to a lower form. In r²SCAN+rVV10 it is the leaving molecule's desorption (with any later settling of the surface), after the exchange, from the most strongly bound state that a separate search found, into which no path was calculated. Along the path alone it's 0.65 eV. No saddle was found on its path. Its own record lists a doubt.", "r²SCAN+rVV10": 0.9, "HSE06-D3(BJ)": 0.72, "rev-vdW-DF2": 0.7, "RPBE": 0.46, "ωB97M-V": 0.79}, {"member": "fluorinated α-Al₂O₃(0001), with 15.3 F per nm²", "note": "F* + HCl → Cl* + HF. H goes to a bridging F of the same Al atom. A learned potential found a lower route with no saddle. Its own record lists a doubt.", "r²SCAN+rVV10": 3.32, "HSE06-D3(BJ)": 3.28, "rev-vdW-DF2": 3.32, "RPBE": 3.76, "ωB97M-V": 3.36}], "agreement": {"margin": 0.03, "all methods but RPBE": {"on_each_member's_sign": {"agree": 3, "disagree": 0}, "on_each_pair's_order": {"agree": 2, "disagree": 1}}, "all methods": {"on_each_member's_sign": {"agree": 3, "disagree": 0}, "on_each_pair's_order": {"agree": 2, "disagree": 1}}, "HSE06-D3(BJ) against r²SCAN+rVV10": {"on_each_member's_sign": {"agree": 3, "disagree": 0}, "on_each_pair's_order": {"agree": 2, "disagree": 0, "too_close_to_tell": 1}, "mean_difference": -0.11, "mean_absolute_difference_as_percent_of_the_mean_size": 6.5, "mean_absolute_difference_in_changes_between_members_as_percent_of_their_mean_size": 5.6}, "rev-vdW-DF2 against r²SCAN+rVV10": {"on_each_member's_sign": {"agree": 3, "disagree": 0}, "on_each_pair's_order": {"agree": 2, "disagree": 1}, "mean_difference": -0.0867, "mean_absolute_difference_as_percent_of_the_mean_size": 5.1, "mean_absolute_difference_in_changes_between_members_as_percent_of_their_mean_size": 8.1}, "ωB97M-V against r²SCAN+rVV10": {"on_each_member's_sign": {"agree": 3, "disagree": 0}, "on_each_pair's_order": {"agree": 2, "disagree": 1}, "mean_difference": -0.0133, "mean_absolute_difference_as_percent_of_the_mean_size": 3.6, "mean_absolute_difference_in_changes_between_members_as_percent_of_their_mean_size": 6.0}, "RPBE against r²SCAN+rVV10": {"on_each_member's_sign": {"agree": 3, "disagree": 0}, "on_each_pair's_order": {"agree": 2, "disagree": 1}, "mean_difference": -0.0667, "mean_absolute_difference_as_percent_of_the_mean_size": 21.3, "mean_absolute_difference_in_changes_between_members_as_percent_of_their_mean_size": 35.5}}}, {"quantity": "the saddle's energy from the gas, in eV", "methods_and_checks": ["A model of a step in thermal atomic layer etching. Materials and reagents are varied systematically, so this pair needn't be a known or workable etch. A star marks what is bound to the surface. Each gas is the one written molecule, though some would condense or form dimers, as those of Al and Ga do strongly. Plane-wave PAW DFT on slabs in the DFT code, with no zero-point terms. A learned potential proposed the structures, r²SCAN+rVV10 converged them, and any other method is a single point on those. This sort missed our check against the temperatures at which chlorosilanes begin to exchange Cl for F on fluoride powders, which tests only an order. Over 14 cases, the path's highest point over the free reagent in r²SCAN+rVV10 put 16 of 22 like pairs (73%) in the measured order, where the mark was 75% and chance gives 50%. No other reagent or sort of surface was tested. Si(CH₃)₄, which doesn't react, lay above SiCl₄ on 5 of the 5 fluorides that have both values, where the mark was 5 of 6. No single step's measured barrier was found. RPBE has no dispersion term, so can put a state that dispersion binds, as it does a large adsorbed molecule, far too high. The methods' agreement is therefore also counted without it. A search with twice the effort and another seed led DFT to a highest saddle or a product over 0.1 eV lower in 8 of 28 repeated cases (by up to 1.19 eV), and to another sort of outcome in 3. On bare oxides alone, it found a lower one in 4 of 7. "], "members": [{"member": "amorphous Al₂O₃ with 7.2 F per nm²", "note": "F* + HCl → Cl* + HF. H goes to a terminal F of the same Al atom. In r²SCAN+rVV10 this path's own products lie 0.1 eV above the saddle. It's on the prepared surface, which can rebuild to a lower form. Its own record lists a doubt.", "r²SCAN+rVV10": 0.12, "HSE06-D3(BJ)": 0.14, "rev-vdW-DF2": 0.17, "RPBE": 0.44, "ωB97M-V": 0.29}, {"member": "fluorinated α-Al₂O₃(0001), with 10.2 F per nm²", "note": "F* + HCl → Cl* + HF. H goes to a terminal F of the same Al atom. It's on the prepared surface, which can rebuild to a lower form. The path rises with no saddle."}, {"member": "fluorinated α-Al₂O₃(0001), with 15.3 F per nm²", "note": "F* + HCl → Cl* + HF. H goes to a bridging F of the same Al atom. A learned potential found a lower route with no saddle. Its own record lists a doubt.", "r²SCAN+rVV10": 3.17, "HSE06-D3(BJ)": 3.11, "rev-vdW-DF2": 3.2, "RPBE": 3.76, "ωB97M-V": 3.22}], "agreement": {"margin": 0.03, "all methods but RPBE": {"on_each_member's_sign": {"agree": 2, "disagree": 0}, "on_each_pair's_order": {"agree": 1, "disagree": 0}}, "all methods": {"on_each_member's_sign": {"agree": 2, "disagree": 0}, "on_each_pair's_order": {"agree": 1, "disagree": 0}}, "HSE06-D3(BJ) against r²SCAN+rVV10": {"on_each_member's_sign": {"agree": 2, "disagree": 0}, "on_each_pair's_order": {"agree": 1, "disagree": 0}, "mean_difference": -0.02, "mean_absolute_difference_as_percent_of_the_mean_size": 2.4, "mean_absolute_difference_in_changes_between_members_as_percent_of_their_mean_size": 2.6}, "rev-vdW-DF2 against r²SCAN+rVV10": {"on_each_member's_sign": {"agree": 2, "disagree": 0}, "on_each_pair's_order": {"agree": 1, "disagree": 0}, "mean_difference": 0.04, "mean_absolute_difference_as_percent_of_the_mean_size": 2.4, "mean_absolute_difference_in_changes_between_members_as_percent_of_their_mean_size": 0.7}, "ωB97M-V against r²SCAN+rVV10": {"on_each_member's_sign": {"agree": 2, "disagree": 0}, "on_each_pair's_order": {"agree": 1, "disagree": 0}, "mean_difference": 0.11, "mean_absolute_difference_as_percent_of_the_mean_size": 6.7, "mean_absolute_difference_in_changes_between_members_as_percent_of_their_mean_size": 3.9}, "RPBE against r²SCAN+rVV10": {"on_each_member's_sign": {"agree": 2, "disagree": 0}, "on_each_pair's_order": {"agree": 1, "disagree": 0}, "mean_difference": 0.455, "mean_absolute_difference_as_percent_of_the_mean_size": 27.7, "mean_absolute_difference_in_changes_between_members_as_percent_of_their_mean_size": 8.9}}}, {"quantity": "the adsorption energy, in eV", "methods_and_checks": ["A model of a step in thermal atomic layer etching. Materials and reagents are varied systematically, so this pair needn't be a known or workable etch. A star marks what is bound to the surface. Each gas is the one written molecule, though some would condense or form dimers, as those of Al and Ga do strongly. Plane-wave PAW DFT on slabs in the DFT code, with no zero-point terms. A learned potential proposed the structures, r²SCAN+rVV10 converged them, and any other method is a single point on those. This sort missed our check against the temperatures at which chlorosilanes begin to exchange Cl for F on fluoride powders, which tests only an order. Over 14 cases, the path's highest point over the free reagent in r²SCAN+rVV10 put 16 of 22 like pairs (73%) in the measured order, where the mark was 75% and chance gives 50%. No other reagent or sort of surface was tested. Si(CH₃)₄, which doesn't react, lay above SiCl₄ on 5 of the 5 fluorides that have both values, where the mark was 5 of 6. No single step's measured barrier was found. RPBE has no dispersion term, so can put a state that dispersion binds, as it does a large adsorbed molecule, far too high. The methods' agreement is therefore also counted without it. A search with twice the effort and another seed led DFT to a highest saddle or a product over 0.1 eV lower in 8 of 28 repeated cases (by up to 1.19 eV), and to another sort of outcome in 3. On bare oxides alone, it found a lower one in 4 of 7. "], "members": [{"member": "amorphous Al₂O₃ with 7.2 F per nm²", "note": "F* + HCl → Cl* + HF. It's on the prepared surface, which can rebuild to a lower form. Its own record lists a doubt.", "r²SCAN+rVV10": -0.6, "HSE06-D3(BJ)": -0.59, "rev-vdW-DF2": -0.53, "RPBE": -0.2, "ωB97M-V": -0.58}, {"member": "fluorinated α-Al₂O₃(0001), with 10.2 F per nm²", "note": "F* + HCl → Cl* + HF. It's on the prepared surface, which can rebuild to a lower form. Its own record lists a doubt.", "r²SCAN+rVV10": -0.45, "HSE06-D3(BJ)": -0.39, "rev-vdW-DF2": -0.33, "RPBE": 0.15, "ωB97M-V": -0.37}, {"member": "fluorinated α-Al₂O₃(0001), with 15.3 F per nm²", "note": "F* + HCl → Cl* + HF. Its own record lists a doubt.", "r²SCAN+rVV10": -0.14, "HSE06-D3(BJ)": -0.17, "rev-vdW-DF2": -0.12, "RPBE": 0.05, "ωB97M-V": -0.14}], "agreement": {"margin": 0.03, "all methods but RPBE": {"on_each_member's_sign": {"agree": 3, "disagree": 0}, "on_each_pair's_order": {"agree": 3, "disagree": 0}}, "all methods": {"on_each_member's_sign": {"agree": 1, "disagree": 2}, "on_each_pair's_order": {"agree": 2, "disagree": 1}}, "HSE06-D3(BJ) against r²SCAN+rVV10": {"on_each_member's_sign": {"agree": 3, "disagree": 0}, "on_each_pair's_order": {"agree": 3, "disagree": 0}, "mean_difference": 0.0133, "mean_absolute_difference_as_percent_of_the_mean_size": 8.4, "mean_absolute_difference_in_changes_between_members_as_percent_of_their_mean_size": 19.6}, "rev-vdW-DF2 against r²SCAN+rVV10": {"on_each_member's_sign": {"agree": 3, "disagree": 0}, "on_each_pair's_order": {"agree": 3, "disagree": 0}, "mean_difference": 0.07, "mean_absolute_difference_as_percent_of_the_mean_size": 17.6, "mean_absolute_difference_in_changes_between_members_as_percent_of_their_mean_size": 21.7}, "ωB97M-V against r²SCAN+rVV10": {"on_each_member's_sign": {"agree": 3, "disagree": 0}, "on_each_pair's_order": {"agree": 3, "disagree": 0}, "mean_difference": 0.0333, "mean_absolute_difference_as_percent_of_the_mean_size": 8.4, "mean_absolute_difference_in_changes_between_members_as_percent_of_their_mean_size": 17.4}, "RPBE against r²SCAN+rVV10": {"on_each_member's_sign": {"agree": 1, "disagree": 2}, "on_each_pair's_order": {"agree": 2, "disagree": 1}, "mean_difference": 0.397, "mean_absolute_difference_as_percent_of_the_mean_size": 100.0, "mean_absolute_difference_in_changes_between_members_as_percent_of_their_mean_size": 89.1}}}, {"quantity": "the reaction energy, in eV", "methods_and_checks": ["A model of a step in thermal atomic layer etching. Materials and reagents are varied systematically, so this pair needn't be a known or workable etch. A star marks what is bound to the surface. Each gas is the one written molecule, though some would condense or form dimers, as those of Al and Ga do strongly. Plane-wave PAW DFT on slabs in the DFT code, with no zero-point terms. A learned potential proposed the structures, r²SCAN+rVV10 converged them, and any other method is a single point on those. This sort missed our check against the temperatures at which chlorosilanes begin to exchange Cl for F on fluoride powders, which tests only an order. Over 14 cases, the path's highest point over the free reagent in r²SCAN+rVV10 put 16 of 22 like pairs (73%) in the measured order, where the mark was 75% and chance gives 50%. No other reagent or sort of surface was tested. Si(CH₃)₄, which doesn't react, lay above SiCl₄ on 5 of the 5 fluorides that have both values, where the mark was 5 of 6. No single step's measured barrier was found. RPBE has no dispersion term, so can put a state that dispersion binds, as it does a large adsorbed molecule, far too high. The methods' agreement is therefore also counted without it. A search with twice the effort and another seed led DFT to a highest saddle or a product over 0.1 eV lower in 8 of 28 repeated cases (by up to 1.19 eV), and to another sort of outcome in 3. On bare oxides alone, it found a lower one in 4 of 7. "], "members": [{"member": "amorphous Al₂O₃ with 7.2 F per nm²", "note": "F* + HCl → Cl* + HF. It's on the prepared surface, which can rebuild to a lower form. Its own record lists a doubt.", "r²SCAN+rVV10": 0.24, "HSE06-D3(BJ)": 0.12, "rev-vdW-DF2": 0.24, "RPBE": 0.29, "ωB97M-V": 0.21}, {"member": "fluorinated α-Al₂O₃(0001), with 10.2 F per nm²", "note": "F* + HCl → Cl* + HF. It's on the prepared surface, which can rebuild to a lower form. Its own record lists a doubt.", "r²SCAN+rVV10": 0.2, "HSE06-D3(BJ)": 0.08, "rev-vdW-DF2": 0.2, "RPBE": 0.25, "ωB97M-V": 0.17}, {"member": "fluorinated α-Al₂O₃(0001), with 15.3 F per nm²", "note": "F* + HCl → Cl* + HF. Its own record lists a doubt.", "r²SCAN+rVV10": 1.15, "HSE06-D3(BJ)": 0.95, "rev-vdW-DF2": 1.1, "RPBE": 1.3, "ωB97M-V": 1.07}], "agreement": {"margin": 0.03, "all methods but RPBE": {"on_each_member's_sign": {"agree": 3, "disagree": 0}, "on_each_pair's_order": {"agree": 3, "disagree": 0}}, "all methods": {"on_each_member's_sign": {"agree": 3, "disagree": 0}, "on_each_pair's_order": {"agree": 3, "disagree": 0}}, "HSE06-D3(BJ) against r²SCAN+rVV10": {"on_each_member's_sign": {"agree": 3, "disagree": 0}, "on_each_pair's_order": {"agree": 3, "disagree": 0}, "mean_difference": -0.147, "mean_absolute_difference_as_percent_of_the_mean_size": 27.7, "mean_absolute_difference_in_changes_between_members_as_percent_of_their_mean_size": 8.4}, "rev-vdW-DF2 against r²SCAN+rVV10": {"on_each_member's_sign": {"agree": 3, "disagree": 0}, "on_each_pair's_order": {"agree": 3, "disagree": 0}, "mean_difference": -0.0167, "mean_absolute_difference_as_percent_of_the_mean_size": 3.1, "mean_absolute_difference_in_changes_between_members_as_percent_of_their_mean_size": 5.3}, "ωB97M-V against r²SCAN+rVV10": {"on_each_member's_sign": {"agree": 3, "disagree": 0}, "on_each_pair's_order": {"agree": 3, "disagree": 0}, "mean_difference": -0.0467, "mean_absolute_difference_as_percent_of_the_mean_size": 8.8, "mean_absolute_difference_in_changes_between_members_as_percent_of_their_mean_size": 5.3}, "RPBE against r²SCAN+rVV10": {"on_each_member's_sign": {"agree": 3, "disagree": 0}, "on_each_pair's_order": {"agree": 3, "disagree": 0}, "mean_difference": 0.0833, "mean_absolute_difference_as_percent_of_the_mean_size": 15.7, "mean_absolute_difference_in_changes_between_members_as_percent_of_their_mean_size": 10.5}}}]}